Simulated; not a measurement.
{"formula": "Rb5AgPoO2", "space_group": "P4/mmm", "property": "relaxed structure and formation energy", "method": {"name": "r²SCAN+rVV10", "program": "our DFT code", "known_error": "On compounds with a large volume per atom in our tests, it missed measured formation enthalpies by 0.06 eV per atom and volumes by 1.7% on average."}, "notes": ["A learned potential took the relaxation's first steps, and DFT finished it. No distortion of lower symmetry was looked for, except any that an order of spins or orbitals brings, so the crystal may be unstable against one.", "The values with spin–orbit coupling rest on a further run, with no atom moved. All the others leave it out. In our tests on six compounds, our DFT code and VASP differed by 0.01 eV per atom on average in the coupling's effect on the formation energy.", "The hull is built from a list of measured and predicted phases of these elements, in the same method. Most of those were relaxed by a learned potential and then loosely by DFT, which in a few left the potential's cell as it was.", "In our tests the cohesive energies of 22 transition metals missed by 0.4 eV per atom on average, and a compound carries its elements' errors in proportion.", "Without spin–orbit coupling, which lowers free atoms of Tl, Pb, Bi and Po, the cohesive energy is too high.", "The density takes Po's mass number as 209.", "A label such as Rb1 counts that element's sites, in the structure's order.", "The formation energy is relative to bcc Rb, fcc Ag, simple cubic Po and O₂ molecules.", "Our list of phases has no other structure of this formula, so none was compared.", "Nearly all the compounds of Po from which the hull is built are copies of like elements' compounds, so a missing competing phase is likelier than usual.", "Polonium has no stable isotope, so this crystal is radioactive.", "r²SCAN+rVV10 puts Cu's and Ag's filled d levels too high, so such a compound's gap is typically 0.6 to 1.1 eV too narrow, and can close."], "structure": {"cell": {"a": 5.646, "c": 9.576}, "sites": [["Rb", "1a", 0, 0, 0], ["Rb", "4i", 0, 0.5, 0.2647], ["Ag", "1b", 0, 0, 0.5], ["Po", "1c", 0.5, 0.5, 0], ["O", "2g", 0, 0, 0.2905]], "relaxed_in": "r²SCAN+rVV10", "before_relaxation": {"source": "a guess, made by putting other elements into another crystal's structure, with its cell estimated from like compounds, by learned potentials and a fit to DFT's volumes", "space_group": "P4/mmm", "cell": {"a": 5.675, "c": 9.614}, "sites": [["Rb", "1a", 0, 0, 0], ["Rb", "4i", 0, 0.5, 0.267], ["Ag", "1b", 0, 0, 0.5], ["Po", "1c", 0.5, 0.5, 0], ["O", "2g", 0, 0, 0.2904]]}}, "values": {"formation_energy_eV_per_atom": -1.076, "energy_above_hull_meV_per_atom": 0, "cohesive_energy_eV_per_atom": 2.79, "band_gap_eV": 1.31, "gap_is_direct": false, "least_direct_gap_eV": 1.35, "density_g_per_cm3": 4.22, "volume_Å3_per_atom": 33.92, "magnetic_order": "none", "formation_energy_with_spin_orbit_eV_per_atom": -1.053, "band_gap_with_spin_orbit_eV": 1.25, "least_direct_gap_with_spin_orbit_eV": 1.33, "dimensions_of_bonding": 3, "is_polar": false, "nearest_neighbours_Å": {"Ag–O": 2.01, "Rb–O": 2.78, "Rb–Po": 3.79}, "neighbours": {"Rb1": "2 O at 2.78 Å (180° apart), 8 Rb at 3.79 Å and 4 Po at 3.99 Å", "Rb2": "2 O at 2.83 Å (170° apart), 2 Ag at 3.61 Å, 2 Rb at 3.79 Å and 2 Po at 3.79 Å", "Ag": "2 O at 2.01 Å (180° apart)", "Po": "12 Rb (8 at 3.79 and 4 at 3.99 Å) [cuboctahedron]", "O": "1 Ag at 2.01 Å and 5 Rb (1 at 2.78 and 4 at 2.83 Å) [OAgRb₅ octahedron, angles 85 to 95°]"}, "lowest_mixture_of_other_formulas": [{"formula": "Rb6Po2O", "space_group": "P-3m1", "share_of_atoms": 0.471, "formation_energy_eV_per_atom": -1.133, "structure_is_by_analogy": true}, {"formula": "Rb3AgO2", "space_group": "P2_12_12_1", "share_of_atoms": 0.431, "formation_energy_eV_per_atom": -1.057, "structure_is_from": "the Materials Project"}, {"formula": "Rb4PoO4", "space_group": "P-1", "share_of_atoms": 0.059, "formation_energy_eV_per_atom": -1.426, "structure_is_by_analogy": true}, {"formula": "Ag", "share_of_atoms": 0.039}], "energy_above_that_mixture_meV_per_atom": -3}, "notes_on_the_results": {"notes": ["The relaxed crystal is itself among the listed phases, one built by analogy with a form of Rb₅AgO₂Te.", "No moments survive from a start with parallel spins.", "The band gap is indirect, from Z to Γ. The least direct gap lies at Γ."]}, "run_times": {"relaxation_and_ground_state": ["The learned potential PET-MAD, first guess at the structure, which DFT may not use (9 atoms): 11 s on 4 vCPUs (Intel Xeon).", "Our DFT code, r²SCAN+rVV10 single point, 3 runs (9 atoms): from 20 s (18 k-points) to 37 s (36 k-points, spin-polarised) on 4 vCPUs (Intel Xeon), summing to 81 s.", "Our DFT code, r²SCAN+rVV10 relaxation (9 atoms, 36 k-points, 7 steps): 80 s on 4 vCPUs (Intel Xeon).", "Our DFT code, r²SCAN+rVV10 single point with band energies, 2 runs (9 atoms, 36 k-points): 34 s (bands at 25 k-points) and 41 s (bands at 43 k-points) on 4 vCPUs (Intel Xeon).", "Our DFT code, r²SCAN+rVV10+SOC single point with band energies (9 atoms, 18 k-points, bands at 10 k-points): 46 s on 16 vCPUs (Intel Xeon).", "Together these used 29 vCPU-minutes."]}}